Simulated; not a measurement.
{"formula": "CsClO3", "space_group": "R3m", "property": "Raman spectrum", "method": {"name": "harmonic modes at Γ, from force constants, Born charges and Raman tensors by perturbation theory in r²SCAN, with Placzek's formula for a powder's areas at 532 nm and 300 K, off resonance", "program": "The DFT code, with our own scripts for the modes, their symmetries and their areas", "known_error": "In our tests on 40 insulators, half of 110 measured Raman lines were met within 1.4%, and nine in ten within 7%; the line of largest area was the one that is measured strongest in 8 of 10 crystals (whose spectra we took from memory), and no efficiency was set against a measured one."}, "notes": ["Strongest means of largest area. Widths aren't calculated, and a narrow line may stand taller.", "Only a few kinds of bond are examined in naming a mode's motion, so it may also stretch others.", "Stability away from Γ wasn't calculated.", "The remaining notes are on the crystal's structure and ground state.", "The gap in r²SCAN is typically 20 to 30% too narrow, by our tests."], "structure": {"cell": {"a": 6.434, "c": 8.211}, "sites": [["Cs", "3a", 0, 0, 0], ["Cl", "3a", 0, 0, 0.4644], ["O", "9b", 0.1241, 0.8759, 0.3953]], "relaxed_in": "r²SCAN", "starting_structure": "a measured one from the Crystallography Open Database"}, "values": {"lines_allowed_by_symmetry": 7, "strongest_line_cm-1": 939, "strongest_line_percent_of_area": 40, "strongest_line_efficiency_1e-9_per_cm_per_sr": 91, "total_efficiency_1e-9_per_cm_per_sr": 230, "lines": [{"frequency_cm-1": 79, "symmetry": "A1", "area_percent_of_strongest": 7, "kinetic_energy_and_motion": "Cs 39%, O 36%, Cl 26%; shifts ClO₃ groups"}, {"frequency_cm-1": 90, "symmetry": "E", "area_percent_of_strongest": 11, "kinetic_energy_and_motion": "Cs 38%, O 34%, Cl 28%; shifts ClO₃ groups"}, {"frequency_cm-1": 130, "symmetry": "E", "area_percent_of_strongest": 64, "kinetic_energy_and_motion": "O 96%; turns ClO₃ groups"}, {"frequency_cm-1": 478, "symmetry": "E", "area_percent_of_strongest": 30, "kinetic_energy_and_motion": "O 87%; bends ClO₃ groups"}, {"frequency_cm-1": 608, "symmetry": "A1", "area_percent_of_strongest": 13, "kinetic_energy_and_motion": "O 69%, Cl 31%; bends ClO₃ groups"}, {"frequency_cm-1": 939, "symmetry": "A1", "area_percent_of_strongest": 100, "kinetic_energy_and_motion": "O 73%, Cl 27%; stretches Cl–O symmetrically"}, {"frequency_cm-1": 949, "symmetry": "E", "area_percent_of_strongest": 27, "kinetic_energy_and_motion": "O 61%, Cl 39%; stretches Cl–O antisymmetrically"}], "optical_modes_by_where_symmetry_allows_them": {"Raman and infrared": "3A1 + 4E", "neither Raman nor infrared": "A2"}, "mean_electronic_permittivity": 2.44}, "ground_state": {"method": "r²SCAN", "program": "dft", "energy_above_hull_meV_per_atom": 90, "magnetic_order": "none"}, "notes_on_the_results": {"notes": ["In the vibration at 939 cm⁻¹, with the largest move of an atom taken as 0.1 Å, the first-order changes of length include +0.13 Å for Cl–O (1.49 Å long) and −0.03 to −0.01 Å for Cs–O (3.23 to 3.53 Å long, and changing most at 3.23).", "Polar modes are given at their transverse frequencies, with only the Raman area that is scattered within about 15 cm⁻¹ of those. Their longitudinal and oblique waves scatter at other frequencies, up to 1016 cm⁻¹, and are left out of the lines, the total and the shares."]}, "run_times": {"this_property": ["r²SCAN DFPT Γ-point phonons, permittivity and Born charges with their ground state (5 atoms, 108 k-points, further k-points of its own for the field's response): 22 s on 4 vCPUs (Intel Xeon).", "r²SCAN DFPT Raman tensors and χ⁽²⁾ with their ground state (5 atoms, 4×4×4 k-mesh, further k-points of its own for the field's response): 14 s on 16 vCPUs (Intel Xeon).", "Together these used 5.2 vCPU-minutes."]}}